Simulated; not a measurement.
{"formula": "V3WO4(PO4)4", "space_group": "P2", "property": "magnetic ground state among collinear orders", "method": {"name": "r²SCAN+U+rVV10 (U = 1 eV on V and 3 eV on W)", "program": "dft", "known_error": "On oxides and halides with a U in our tests, it told rightly whether a magnet has a net moment or is an antiferromagnet in 158 of 184, missed measured ordered moments by 0.3 μB on average, and gave an order to 10 of 11 that really have none. Its competing phases and elements may have used any of our builds. Put on one zero, their energies agreed within 0.13 meV per atom in nine of ten, but about one magnetic run in fifty ended in another state."}, "notes": ["The moments are spins alone, and a site's is that within a sphere whose radius is about 0.4 of its atom's shortest bond.", "A label such as V1 counts that element's sites, in the structure's order.", "The values with spin–orbit coupling rest on a further run, with no atom moved and the spins started along c. All the others leave it out.", "The polarisation is averaged over about 0.1 eV.", "A U can give moments to a compound with one d electron that really has none, as it does the metal SrVO₃, and VO₂, whose ions really pair."], "caution": "Some of these results are doubtful; see the notes after them.", "values": {"magnetic_order": "ferromagnetic", "kind_of_order_is_decided_in_this_method": false, "net_moment_μB_per_formula_unit": 1.0, "magnetisation_T": 0.038, "site_moments_μB": {"V1": 0.04, "V2": 0.39, "O11": -0.07}, "spin_polarisation_at_fermi_level_percent": 100, "whole_band_gap_of_the_insulating_spin_eV": 2.56, "with_spin_orbit": {"sizes_of_spin_moments_μB": {"V": {"from": 0.04, "to": 0.39}}, "net_spin_moment_μB_per_formula_unit": 1.0}, "without_it_on_the_same_k_points": {"sizes_of_spin_moments_μB": {"V": {"from": 0.04, "to": 0.39}}, "net_spin_moment_μB_per_formula_unit": 1.0}, "list_of_orders": [{"order": "parallel spins", "energy_meV_per_magnetic_atom": 0}, {"order": "spins opposed in all of the V2–V2 pairs at 4.14 Å, none at 6.01 Å, none at 6.09 Å and none at 6.17 Å", "energy_meV_per_magnetic_atom": 1.5}, {"order": "spins opposed in all of the V2–V2 pairs at 4.14 Å, all at 6.01 Å, all at 6.09 Å and all at 6.17 Å", "energy_meV_per_magnetic_atom": 2.0}, {"order": "spins opposed in all of the V2–V2 pairs at 4.14 Å, all at 6.01 Å, all at 6.09 Å and none at 6.17 Å", "energy_meV_per_magnetic_atom": 2.4}]}, "structure": {"cell": {"a": 6.087, "b": 4.145, "c": 12.179, "beta": 90}, "sites": [["V", "1a", 0, 0, 0], ["V", "2e", 0.5004, 0.4032, 0.2467], ["W", "1b", 0, 0.9993, 0.5], ["P", "1c", 0.5, 0.705, 0], ["P", "1d", 0.5, 0.6893, 0.5], ["P", "2e", 0.0027, 0.6967, 0.2461], ["O", "1a", 0, 0.3806, 0], ["O", "1b", 0, 0.4149, 0.5], ["O", "2e", 0.0483, 0.9182, 0.6508], ["O", "2e", 0.0523, 0.9205, 0.1504], ["O", "2e", 0.1966, 0.4909, 0.776], ["O", "2e", 0.1991, 0.4949, 0.2792], ["O", "2e", 0.2988, 0.9171, 0.975], ["O", "2e", 0.3038, 0.9204, 0.4748], ["O", "2e", 0.4434, 0.4917, 0.599], ["O", "2e", 0.4461, 0.4933, 0.0988], ["O", "2e", 0.5003, 0.0206, 0.2495]], "relaxed_in": "r²SCAN+U+rVV10 (U = 1 eV on V and 3 eV on W)", "starting_structure": "a calculated one from the Materials Project"}, "ground_state": {"method": "r²SCAN+U+rVV10", "program": "dft", "energy_above_hull_meV_per_atom": 8}, "notes_on_the_results": {"notes": ["By their coarse meshes of k-points, the list's energies can be several meV off.", "The magnetic order is undecided, since the lowest states are too close to rank with confidence. One of them has opposed spins and no net moment, and the values are for another.", "This is the lowest state found from ten collinear starts. The list's distances and energies, per magnetic atom, are from rougher runs with fewer k-points, on the structure relaxed from parallel spins. With the full k-points, and relaxed only where that promised a gain, the best other state lies 1.5 meV per magnetic atom higher. The list leaves out further states, from +4.6 up. The atoms that count as magnetic here are 2/3 of the V.", "The electrons with a U may settle in several states, and this is the lowest that a search found in this cell.", "The ground state's Fermi level lies less than 0.1 eV above a gap of about 1.8 eV, with 1 electron between them for every 28 atoms, and less than 0.1 eV below a gap of about 0.4 eV, with 1 hole between them for every 28 atoms. A functional without exact exchange, or a high symmetry, can spread out a carrier that the real crystal traps. It is a half-metal, with its gap in the minority spin.", "The crystal comes out as a metal with its U, which suits insulators: a U favours moments, and an order of charges or orbitals that would open a gap can be missed."]}}